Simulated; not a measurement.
{"formula": "C20H28N6O6S2", "space_group": "P-1", "property": "spin–orbit splittings at the band edges", "method": {"name": "r²SCAN with spin–orbit coupling", "program": "dft", "known_error": "In our tests on 11 semiconductors with no atom heavier than tellurium, r²SCAN's split-off energies were typically 5% under the measured ones (in Carrier and Wei, arXiv:cond-mat/0403409), while its gaps are usually too narrow, and its spin splittings have had only one test against measurement (Sakano et al., arXiv:1205.3005)."}, "notes": ["The bands, and so the gap, were made self-consistent with spin–orbit coupling, with no atom moved.", "The crystal has an inversion, which with time reversal keeps every level twofold, so no band's spins are split.", "Coordinates of k are in the reciprocal axes of the conventional cell.", "The remaining notes are on the crystal's structure and ground state.", "In a crystal of molecules, the gap in r²SCAN+rVV10 was typically 35 to 45% narrower than by G₀W₀ in our tests."], "values": {"r²SCAN_gap_without_the_coupling_eV": 3.13, "r²SCAN_gap_with_the_coupling_eV": 3.13, "valence_top_at": "zone-boundary point k = (0, 0.5, 0)", "conduction_bottom_at": "near k = (0.23, 0.4, 0.46)", "valence_spin_splitting_meV": 0, "valence_spin_splitting_coefficient_α_eV_Å": 0, "conduction_spin_splitting_meV": 0, "conduction_spin_splitting_coefficient_α_eV_Å": 0}, "structure": {"cell": {"a": 7.174, "b": 7.343, "c": 12.909, "alpha": 89.42, "beta": 76.32, "gamma": 62.42}, "sites": [["C", "2i", 0.0322, 0.2475, 0.3933], ["C", "2i", 0.2381, 0.5619, 0.9675], ["C", "2i", 0.283, 0.0388, 0.8299], ["C", "2i", 0.2898, 0.0285, 0.0249], ["C", "2i", 0.3012, 0.5332, 0.8576], ["C", "2i", 0.3276, 0.56, 0.1406], ["C", "2i", 0.3898, 0.5298, 0.0275], ["C", "2i", 0.3943, 0.0182, 0.9175], ["C", "2i", 0.3929, 0.0109, 0.1059], ["C", "2i", 0.4786, 0.5317, 0.196], ["H", "2i", -0.011, 0.4652, 0.6062], ["H", "2i", -0.006, 1.0172, 0.6135], ["H", "2i", 0.07, 0.6104, 1.01], ["H", "2i", 0.1189, 0.0583, 0.8617], ["H", "2i", 0.1248, 0.0493, 0.0455], ["H", "2i", 0.1595, 0.6096, 0.1835], ["H", "2i", 0.1843, 0.5574, 0.8118], ["H", "2i", 0.2283, 0.4709, 0.6084], ["H", "2i", 0.2288, 0.7862, 0.6162], ["H", "2i", 0.2719, 0.1712, 0.7868], ["H", "2i", 0.3208, -0.0041, 0.3938], ["H", "2i", 0.3187, 0.2344, 0.4], ["H", "2i", 0.3074, 0.0182, 0.1885], ["H", "2i", 0.3734, 0.9021, 0.7706], ["O", "2i", 0.1584, 0.6922, 0.3679], ["O", "2i", 0.483, 0.3793, 0.3789], ["O", "2i", 0.4938, 0.7047, 0.3651], ["N", "2i", 0.0685, 0.5485, 0.6089], ["N", "2i", 0.0695, 0.8615, 0.6154], ["N", "2i", 0.2354, 0.153, 0.4035], ["S", "2i", 0.3967, 0.581, 0.3376]], "relaxed_in": "r²SCAN+rVV10", "starting_structure": "a measured one from the Crystallography Open Database"}, "ground_state": {"method": "r²SCAN+rVV10", "program": "dft", "energy_above_hull_meV_per_atom": 130, "magnetic_order": "none"}, "notes_on_the_results": {"notes": ["Without the coupling, neither edge is a threefold level that lies clear of the other bands, so no split-off energy is given."]}, "run_times": {"this_property": ["r²SCAN single point, 2 runs (62 atoms): 11 s (18 k-points) and 19 s (80 k-points) on 16 vCPUs (Intel Xeon).", "r²SCAN single point with band energies, 2 runs (62 atoms, 18 k-points): 13 s (bands at 37 k-points) and 43 s (bands at 89 k-points) on 16 vCPUs.", "r²SCAN+SOC single point with band energies (62 atoms, 18 k-points, with a search for the band edges over many further k-points): 41 s on 16 vCPUs (Intel Xeon).", "Together these used 34 vCPU-minutes."]}}